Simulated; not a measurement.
{"formula": "Rb3Li2TiF9", "space_group": "P-3m1", "property": "electric field gradients and quadrupole couplings", "method": {"name": "r²SCAN", "program": "dft", "known_error": "In our tests on 74 crystals, 83 quadrupole couplings of various elements lay typically 10% from the measured ones, and within 25% four times in five, though small ones can be far off."}, "notes": ["The gradients are for atoms at rest. Vzz is the tensor's principal value of largest size. A coupling is the size of eQVzz/h, for the isotope's tabulated quadrupole moment Q (Stone, IAEA, INDC(NDS)-0833, 2021). A site's number counts its element's sites in the structure's order.", "The remaining notes are on the crystal's structure and ground state.", "The gap of a halide in r²SCAN is typically 25 to 35% too narrow, by our tests."], "values": {"sites": {"Rb1": {"Vzz_1e21_V_per_m2": 5.21, "asymmetry": 0.0, "isotope": "87Rb", "quadrupole_coupling_size_MHz": 16.8, "highest_NQR_line_MHz": 8.41}, "Rb2": {"Vzz_1e21_V_per_m2": -0.8, "asymmetry": 0.0, "isotope": "87Rb", "quadrupole_coupling_size_MHz": 2.6, "highest_NQR_line_MHz": 1.3}, "Li": {"Vzz_1e21_V_per_m2": 0.24, "asymmetry": 0.0, "isotope": "7Li", "quadrupole_coupling_size_MHz": 0.229, "highest_NQR_line_MHz": 0.114}, "Ti": {"Vzz_1e21_V_per_m2": 0.135, "asymmetry": 0.0, "Vzz_axis": "along c", "isotope": "49Ti", "quadrupole_coupling_size_MHz": 0.804, "highest_NQR_line_MHz": 0.172}, "F1": {"Vzz_1e21_V_per_m2": 1.66, "asymmetry": 0.32}, "F2": {"Vzz_1e21_V_per_m2": 4.31, "asymmetry": 0.01}}}, "structure": {"cell": {"a": 5.876, "c": 7.453}, "sites": [["Rb", "1a", 0, 0, 0], ["Rb", "2d", "1/3", "2/3", 0.3094], ["Li", "2d", "1/3", "2/3", 0.9035], ["Ti", "1b", 0, 0, 0.5], ["F", "3e", 0.5, 0, 0], ["F", "6i", 0.1506, 0.8494, 0.6447]], "relaxed_in": "r²SCAN", "starting_structure": "a calculated one from the Alexandria database"}, "ground_state": {"method": "r²SCAN", "program": "dft", "energy_above_hull_meV_per_atom": 22, "magnetic_order": "none"}, "run_times": {"this_property": ["r²SCAN single point with electric field gradients (15 atoms, 240 k-points): 12 s on 4 vCPUs (Intel Xeon)."]}}